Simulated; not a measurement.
{"formula": "CaLa6OsI12", "space_group": "R-3", "property": "Bader charges", "method": {"name": "r²SCAN+rVV10, with Bader's analysis of the density", "program": "our DFT code", "known_error": "In our tests on over 100 crystals, our DFT code's and VASP's mean charges of an element differed by 0.01 e in the median, and by about 0.3 e at most, in perchlorates, where our DFT code's match a calculation with all the electrons."}, "notes": ["A Bader charge is not an oxidation state: in a salt it's usually smaller, and in an alloy it also counts how the atoms share the space.", "Our own script averages the atoms' charges, and gives any maximum of the density on a bond between two like atoms of a non-metal or metalloid to those atoms.", "Electrons between the atoms, as in an electride, count as an atom's unless the density has a maximum there.", "The values leave out spin–orbit coupling.", "The remaining notes are on the crystal's structure and ground state.", "Without a U, r²SCAN+rVV10 can turn an insulating oxide or halide with moments into a metal.", "r²SCAN+rVV10 can give a metal moments that are too large, or that the real one lacks, and can choose the wrong order."], "caution": "The crystal's structure or ground state is in some doubt; see the notes after the results.", "structure": {"cell": {"a": 16.065, "c": 11.152}, "sites": [["Ca", "3a", 0, 0, 0], ["La", "18f", 0.0455, 0.1628, 0.3529], ["Os", "3b", 0, 0, 0.5], ["I", "18f", 0.0182, 0.5899, 0.163], ["I", "18f", 0.0503, 0.18, 0.8415]], "relaxed_in": "r²SCAN+rVV10", "starting_structure": "a calculated one from the Open Quantum Materials Database"}, "values": {"mean_charges_e": {"Ca": 1.51, "La": 1.58, "Os": -2.58, "I": -0.7}, "mean_basin_volumes_Å3": {"Ca": 14.5, "La": 24.3, "Os": 38.9, "I": 51.7}}, "ground_state": {"method": "r²SCAN+rVV10", "program": "our DFT code", "energy_above_hull_meV_per_atom": 0, "magnetic_order": "ferromagnetic", "kind_of_order_is_decided_in_this_method": false}, "notes_on_the_results": {"notes": ["The remaining notes are on the crystal's structure and ground state.", "The magnetic order is undecided, since no order with opposed spins was tried.", "Spin–orbit coupling takes the ground state's density of states at the Fermi level from 0.39 to 0.29 per eV per atom."]}, "run_times": {"this_property": ["Our DFT code, r²SCAN+rVV10 single point with Bader charges (20 atoms, 5×5×5 k-mesh, spin-polarised): 2.3 min on 16 vCPUs (AMD EPYC)."]}}